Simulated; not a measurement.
{"series": "dissociative adsorption, as the face changes (reaction: AsH₂C(CH₃)₃(g) → AsH₂* + C(CH₃)₃*; crystal: GaAs; cover of the other sites: none)", "what_changes": "the face", "about": "These values are gathered from the members' own records, and the series may have further members that aren't given here. A pair of members is compared in the methods that have both. The methods disagree on it if two put it in opposite orders, each by more than any stated margin, and it's otherwise too close to tell if one is within that margin. Signs are counted likewise. A percentage is null where the mean size is within the margin. Agreement between methods doesn't show that they're right.", "quantities": [{"quantity": "the adsorption energy, in eV", "methods_and_checks": ["Plane-wave PAW DFT on slabs in the DFT code, with no zero-point terms. A learned potential proposed the structures, r²SCAN+rVV10 converged them, and any other method is a single point on those. This sort of step missed our check against measurements. Against 3 measured activation energies of hydrides' and HCl's sticking on Si(001) and Ge(001), with zero-point terms added and the lowest of our mechanisms for each, r²SCAN+rVV10 was off by 0.33 eV on average (98% of their mean size), and too low in each. On the same structures the error was 0.26 eV (77%) in HSE06-D3(BJ), 0.21 eV (62%) in rev-vdW-DF2, 0.19 eV (57%) in RPBE. An apparent activation energy of sticking is only a rough measure of the saddle's energy from the gas. RPBE has no dispersion term, so can put a state that dispersion binds, as it does a large adsorbed molecule, far too high. The methods' agreement is therefore also counted without it."], "members": [{"member": "(001)-c(4×4)β, at the two atoms of one dimer (bare As and bare As)", "r²SCAN+rVV10": -0.49, "HSE06-D3(BJ)": -0.71, "rev-vdW-DF2": -0.45, "RPBE": 0.25, "ωB97M-V": -0.59}, {"member": "(110), at two bonded surface atoms (bare Ga and bare As)", "r²SCAN+rVV10": -1.01, "HSE06-D3(BJ)": -1.26, "rev-vdW-DF2": -0.8, "RPBE": -0.05, "ωB97M-V": -1.04}], "agreement": {"margin": 0.03, "all methods but RPBE": {"on_each_member's_sign": {"agree": 2, "disagree": 0}, "on_each_pair's_order": {"agree": 1, "disagree": 0}}, "all methods": {"on_each_member's_sign": {"agree": 1, "disagree": 1}, "on_each_pair's_order": {"agree": 1, "disagree": 0}}, "HSE06-D3(BJ) against r²SCAN+rVV10": {"on_each_member's_sign": {"agree": 2, "disagree": 0}, "on_each_pair's_order": {"agree": 1, "disagree": 0}, "mean_difference": -0.235, "mean_absolute_difference_as_percent_of_the_mean_size": 31.3, "mean_absolute_difference_in_changes_between_members_as_percent_of_their_mean_size": 5.8}, "rev-vdW-DF2 against r²SCAN+rVV10": {"on_each_member's_sign": {"agree": 2, "disagree": 0}, "on_each_pair's_order": {"agree": 1, "disagree": 0}, "mean_difference": 0.125, "mean_absolute_difference_as_percent_of_the_mean_size": 16.7, "mean_absolute_difference_in_changes_between_members_as_percent_of_their_mean_size": 32.7}, "ωB97M-V against r²SCAN+rVV10": {"on_each_member's_sign": {"agree": 2, "disagree": 0}, "on_each_pair's_order": {"agree": 1, "disagree": 0}, "mean_difference": -0.065, "mean_absolute_difference_as_percent_of_the_mean_size": 8.7, "mean_absolute_difference_in_changes_between_members_as_percent_of_their_mean_size": 13.5}, "RPBE against r²SCAN+rVV10": {"on_each_member's_sign": {"agree": 1, "disagree": 1}, "on_each_pair's_order": {"agree": 1, "disagree": 0}, "mean_difference": 0.85, "mean_absolute_difference_as_percent_of_the_mean_size": 113.3, "mean_absolute_difference_in_changes_between_members_as_percent_of_their_mean_size": 42.3}}}, {"quantity": "the reaction energy, in eV", "methods_and_checks": ["Plane-wave PAW DFT on slabs in the DFT code, with no zero-point terms. A learned potential proposed the structures, r²SCAN+rVV10 converged them, and any other method is a single point on those. This sort of step missed our check against measurements. Against 3 measured activation energies of hydrides' and HCl's sticking on Si(001) and Ge(001), with zero-point terms added and the lowest of our mechanisms for each, r²SCAN+rVV10 was off by 0.33 eV on average (98% of their mean size), and too low in each. On the same structures the error was 0.26 eV (77%) in HSE06-D3(BJ), 0.21 eV (62%) in rev-vdW-DF2, 0.19 eV (57%) in RPBE. An apparent activation energy of sticking is only a rough measure of the saddle's energy from the gas. RPBE has no dispersion term, so can put a state that dispersion binds, as it does a large adsorbed molecule, far too high. The methods' agreement is therefore also counted without it."], "members": [{"member": "(001)-c(4×4)β, at the two atoms of one dimer (bare As and bare As)", "r²SCAN+rVV10": -0.41, "HSE06-D3(BJ)": -0.76, "rev-vdW-DF2": -0.3, "RPBE": 0.77, "ωB97M-V": -0.53}, {"member": "(110), at two bonded surface atoms (bare Ga and bare As)", "r²SCAN+rVV10": -1.04, "HSE06-D3(BJ)": -1.35, "rev-vdW-DF2": -0.82, "RPBE": 0.34, "ωB97M-V": -1.14}], "agreement": {"margin": 0.03, "all methods but RPBE": {"on_each_member's_sign": {"agree": 2, "disagree": 0}, "on_each_pair's_order": {"agree": 1, "disagree": 0}}, "all methods": {"on_each_member's_sign": {"agree": 0, "disagree": 2}, "on_each_pair's_order": {"agree": 1, "disagree": 0}}, "HSE06-D3(BJ) against r²SCAN+rVV10": {"on_each_member's_sign": {"agree": 2, "disagree": 0}, "on_each_pair's_order": {"agree": 1, "disagree": 0}, "mean_difference": -0.33, "mean_absolute_difference_as_percent_of_the_mean_size": 45.5, "mean_absolute_difference_in_changes_between_members_as_percent_of_their_mean_size": 6.3}, "rev-vdW-DF2 against r²SCAN+rVV10": {"on_each_member's_sign": {"agree": 2, "disagree": 0}, "on_each_pair's_order": {"agree": 1, "disagree": 0}, "mean_difference": 0.165, "mean_absolute_difference_as_percent_of_the_mean_size": 22.8, "mean_absolute_difference_in_changes_between_members_as_percent_of_their_mean_size": 17.5}, "ωB97M-V against r²SCAN+rVV10": {"on_each_member's_sign": {"agree": 2, "disagree": 0}, "on_each_pair's_order": {"agree": 1, "disagree": 0}, "mean_difference": -0.11, "mean_absolute_difference_as_percent_of_the_mean_size": 15.2, "mean_absolute_difference_in_changes_between_members_as_percent_of_their_mean_size": 3.2}, "RPBE against r²SCAN+rVV10": {"on_each_member's_sign": {"agree": 0, "disagree": 2}, "on_each_pair's_order": {"agree": 1, "disagree": 0}, "mean_difference": 1.28, "mean_absolute_difference_as_percent_of_the_mean_size": 176.6, "mean_absolute_difference_in_changes_between_members_as_percent_of_their_mean_size": 31.7}}}]}